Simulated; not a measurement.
{"formula": "CoRuP", "space_group": "F-43m", "property": "relaxed structure and formation energy", "method": {"name": "r²SCAN", "program": "dft", "known_error": "On magnetic metals in our tests, it missed measured formation enthalpies by 0.08 eV per atom and volumes by 2% on average. Its competing phases and elements may have used any of our builds. Put on one zero, their energies agreed within 0.13 meV per atom in nine of ten, but about one magnetic run in fifty ended in another state."}, "notes": ["A learned potential took the relaxation's first steps, and DFT finished it. No distortion of lower symmetry was looked for, except any that an order of spins or orbitals brings, so the crystal may be unstable against one.", "The hull is built from a list of measured and predicted phases of these elements, in the same method. Most of those were relaxed by a learned potential and then loosely by DFT, which in a few left the potential's cell as it was.", "In our tests the cohesive energies of 22 transition metals missed by 0.4 eV per atom on average, and a compound carries its elements' errors in proportion.", "The states at the Fermi level are averaged over about 0.1 eV.", "r²SCAN puts the magnetic metals Cr, Fe and Co too low in energy beside many of their compounds, so one that has been made can seem unstable, most of all where that element is among its competing phases. In our tests, the formation energies of CoSb, Co₂P, Zr₂Co, HfCo₂, FeGe, FeSi and Cr₃Si lay about 0.1 to 0.2 eV per atom above measured ones, but those of Pt's alloys with Cr or Fe (CrPt₃, FePt, FePt₃ and Fe₃Pt) lay about as far below."], "caution": "Some of these results are doubtful; see the notes after them.", "structure": {"cell": {"a": 5.336}, "sites": [["Co", "4a", 0, 0, 0], ["Ru", "4b", 0.5, 0.5, 0.5], ["P", "4c", 0.25, 0.25, 0.25]], "relaxed_in": "r²SCAN", "before_relaxation": {"source": "a calculated one from the Alexandria database", "space_group": "F-43m", "cell": {"a": 5.374}, "sites": [["Co", "4a", 0, 0, 0], ["Ru", "4b", 0.5, 0.5, 0.5], ["P", "4c", 0.25, 0.25, 0.25]]}}, "values": {"formation_energy_eV_per_atom": -0.401, "energy_above_hull_meV_per_atom": 90, "cohesive_energy_eV_per_atom": 5.2, "band_gap_eV": 0.0, "states_at_fermi_level_per_eV_per_atom": 1.07, "unenhanced_sommerfeld_coefficient_mJ_per_K2_per_mol_of_atoms": 2.51, "density_g_per_cm3": 8.35, "volume_Å3_per_atom": 12.66, "magnetic_order": "antiferromagnetic", "kind_of_order_is_decided_in_this_method": false, "net_moment_μB_per_formula_unit": 0.0, "dimensions_of_bonding": 3, "is_polar": false, "nearest_neighbours_Å": {"Co–P": 2.31, "Ru–P": 2.31}, "neighbours": {"Co": "4 P at 2.31 Å and 6 Ru at 2.67 Å [CoP₄ tetrahedron]", "Ru": "4 P at 2.31 Å and 6 Co at 2.67 Å [RuP₄ tetrahedron]", "P": "4 Co at 2.31 Å and 4 Ru at 2.31 Å [PCo₄Ru₄ cube]"}, "shortest_distances_of_other_pairs_Å": {"Co–Co": 3.77, "Ru–Ru": 3.77}, "lowest_mixture_of_other_formulas": [{"formula": "Ru3P2", "space_group": "P-3m1", "share_of_atoms": 0.556, "formation_energy_eV_per_atom": -0.557, "structure_is_from": "Alexandria"}, {"formula": "Co2P", "space_group": "Fm-3m", "share_of_atoms": 0.333, "formation_energy_eV_per_atom": -0.455, "structure_is_by_analogy": true}, {"formula": "Co", "share_of_atoms": 0.111}], "energy_above_that_mixture_meV_per_atom": 60}, "notes_on_the_results": {"notes": ["Through its 4 P, Co shares edges with 6 Ru, and corners with 12 Co (Co–P–Co 109°) and 4 Ru. Through its 4 P, Ru shares edges with 6 Co, and corners with 4 Co and 12 Ru (Ru–P–Ru 109°).", "The formation energy is relative to ferromagnetic fcc Co (lower in r²SCAN than its usual form), hcp Ru and black P (measured enthalpies usually start from red P or else from white P, which lies higher).", "The crystal lies 90 meV per atom above another structure of this formula, one built by analogy with a form of FeCoP, in space group Pnma. That structure has a formation energy of −0.491 eV per atom and 11.6 Å³ per atom, and is listed with 12 atoms in its primitive cell. On its own mesh of k-points, that structure's gap is zero in r²SCAN (a full calculation may find another magnetic order, and a gap that differs by about 1 eV).", "The Co₂P in the mixture lies 50 meV per atom below a measured form, which is in space group Pnma (COD 9009202).", "The magnetic order is undecided, since the lowest states are too close to rank with confidence. DFT often gives a metal weak moments that the real one lacks, so this one's may not be real.", "In its magnetic order, a distortion strains the crystal by up to 0.6%, which is averaged out in the structure that is given."]}, "run_times": {"relaxation_and_ground_state": ["The learned potential PET-OMat, first guess at the structure, which DFT may not use (3 atoms): 7 s on 4 vCPUs (Intel Xeon).", "r²SCAN single point, 7 runs: from 5 s (3 atoms, 11×11×11 k-mesh, spin-polarised, light settings) to 41 s (6 atoms, 1,323 k-points, spin-polarised) on 4 vCPUs (Intel Xeon), summing to 2.2 min.", "r²SCAN single point, 3 runs (12 atoms, spin-polarised): from 16 s to 2.5 min (both of those: 432 k-points, light settings) on 16 vCPUs (Intel Xeon), summing to 4.1 min.", "r²SCAN relaxation (3 atoms, 1,024 k-points, spin-polarised, 4 steps): 13 s on 4 vCPUs (Intel Xeon).", "r²SCAN relaxation, 3 runs (spin-polarised): from 14 s (3 atoms, 18×18×18 k-mesh, 4 steps) to 4.5 min (12 atoms, 2,000 k-points, 5 steps) on 16 vCPUs (Intel Xeon), summing to 5.0 min.", "r²SCAN single point with band energies (6 atoms, 1,323 k-points, bands at 300 k-points, spin-polarised): 22 s on 16 vCPUs (Intel Xeon).", "Together these used 2.7 vCPU-hours."]}}